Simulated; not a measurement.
{"formula": "KCuZrTe2Se", "space_group": "Cmcm", "property": "electric field gradients and quadrupole couplings", "method": {"name": "r²SCAN+rVV10", "program": "dft", "known_error": "In our tests on 74 crystals, 83 quadrupole couplings of various elements lay typically 10% from the measured ones, and within 25% four times in five, though small ones can be far off."}, "notes": ["The gradients are for atoms at rest. Vzz is the tensor's principal value of largest size. A coupling is the size of eQVzz/h, for the isotope's tabulated quadrupole moment Q (Stone, IAEA, INDC(NDS)-0833, 2021).", "Spin–orbit coupling is left out, which can move the gradients at and beside Te. In our tests it moved some heavy elements' by next to nothing, and Bi's in Bi₂Se₃ by over half.", "The remaining notes are on the crystal's structure and ground state.", "r²SCAN+rVV10 puts Cu's and Ag's filled d levels too high, so such a compound's gap is typically 0.6 to 1.1 eV too narrow, and can close."], "caution": "Some of these results are doubtful; see the notes after them.", "structure": {"cell": {"a": 4.044, "b": 15.187, "c": 10.437}, "sites": [["K", "4c", 0, 0.2671, 0.25], ["Cu", "4c", 0, 0.5322, 0.25], ["Zr", "4a", 0, 0, 0], ["Te", "8f", 0, 0.3667, 0.552], ["Se", "4c", 0, 0.9415, 0.25]], "relaxed_in": "r²SCAN+rVV10", "starting_structure": "a calculated one from the Open Quantum Materials Database"}, "values": {"sites": {"K": {"Vzz_1e21_V_per_m2": 0.65, "asymmetry": 0.08, "isotope": "39K", "quadrupole_coupling_size_MHz": 0.949, "highest_NQR_line_MHz": 0.475}, "Cu": {"Vzz_1e21_V_per_m2": 1.87, "asymmetry": 0.78, "Vzz_axis": "along c", "isotope": "63Cu", "quadrupole_coupling_size_MHz": 9.94, "highest_NQR_line_MHz": 5.46}, "Zr": {"Vzz_1e21_V_per_m2": -2.97, "asymmetry": 0.27, "isotope": "91Zr", "quadrupole_coupling_size_MHz": 12.6, "highest_NQR_line_MHz": 3.74}, "Te": {"Vzz_1e21_V_per_m2": 7.69, "asymmetry": 0.76}, "Se": {"Vzz_1e21_V_per_m2": 5.21, "asymmetry": 0.8}}}, "ground_state": {"method": "r²SCAN+rVV10", "program": "dft", "energy_above_hull_meV_per_atom": 5, "magnetic_order": "none"}, "notes_on_the_results": {"notes": ["By Löwdin's projections, Cu's d orbitals hold 9.77 electrons, and dxy + dx²−y² − (dxz + dyz)/2 − dz² is +0.04, with z along the axis of Vzz. These counts move charge from anions to cations, so they compare only between sites with like neighbours, and to about 0.03 electron. A positive imbalance makes Vzz more positive, but uneven p orbitals, which aren't counted, often outweigh it.", "At K, Zr, Te and Se, a coarser mesh of k-points may change the gradient by up to a quarter, or by 0.04 × 10²¹ V/m² where it is small."]}, "run_times": {"this_property": ["r²SCAN+rVV10 single point with electric field gradients, 2 runs (12 atoms): 20 s (288 k-points) and 29 s (648 k-points) on 16 vCPUs (Intel Xeon).", "r²SCAN+rVV10 single point (12 atoms, 288 k-points): 39 s on 16 vCPUs (Intel Xeon).", "Together these used 23 vCPU-minutes."]}}